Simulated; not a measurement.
{"formula": "Y2ScAlC", "space_group": "P4/mmm", "property": "electric field gradients and quadrupole couplings", "method": {"name": "r²SCAN", "program": "dft", "known_error": "In our tests on 74 crystals, 83 quadrupole couplings of various elements lay typically 10% from the measured ones, and within 25% four times in five, though small ones can be far off."}, "notes": ["The gradients are for atoms at rest. Vzz is the tensor's principal value of largest size. A coupling is the size of eQVzz/h, for the isotope's tabulated quadrupole moment Q (Stone, IAEA, INDC(NDS)-0833, 2021)."], "caution": "Some of these results are doubtful; see the notes after them.", "values": {"sites": {"Y": {"Vzz_1e21_V_per_m2": -20.0, "asymmetry": 0.02}, "Sc": {"Vzz_1e21_V_per_m2": -12.4, "asymmetry": 0.0, "isotope": "45Sc", "quadrupole_coupling_size_MHz": 66.0, "highest_NQR_line_MHz": 14.1}, "Al": {"Vzz_1e21_V_per_m2": -0.64, "asymmetry": 0.0, "Vzz_axis": "along c", "isotope": "27Al", "quadrupole_coupling_size_MHz": 2.26, "highest_NQR_line_MHz": 0.678}, "C": {"Vzz_1e21_V_per_m2": -0.26, "asymmetry": 0.0}}}, "structure": {"cell": {"a": 4.884, "c": 4.534}, "sites": [["Y", "2e", 0, 0.5, 0.5], ["Sc", "1a", 0, 0, 0], ["Al", "1c", 0.5, 0.5, 0], ["C", "1b", 0, 0, 0.5]], "relaxed_in": "r²SCAN", "starting_structure": "a calculated one from the Alexandria database"}, "ground_state": {"method": "r²SCAN", "program": "dft", "energy_above_hull_meV_per_atom": 16, "magnetic_order": "none"}, "notes_on_the_results": {"notes": ["By Löwdin's projections, Al's p orbital along the axis of Vzz holds 0.92 electrons, and the two across it 0.93 each on average. These counts move charge from anions to cations, so they compare only between sites with like neighbours, and to about 0.03 electron. In our tests an imbalance of under 0.2 electron followed the gradient poorly.", "At Y, Sc and C, a coarser mesh of k-points may change the gradient by up to a quarter, or by 0.04 × 10²¹ V/m² where it is small."]}, "run_times": {"this_property": ["r²SCAN single point with electric field gradients, 2 runs (5 atoms): 12 s (1,620 k-points) and 19 s (3,600 k-points) on 4 vCPUs (AMD EPYC).", "r²SCAN single point (5 atoms, 784 k-points): 9 s on 4 vCPUs (AMD EPYC).", "Together these used 2.7 vCPU-minutes."]}}